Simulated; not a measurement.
{"material": "amorphous Ga₀.₅Ge₀.₅O₁.₅N₀.₁₇ on 4H-SiC", "family": "amorphous insulators on GaN and silicon carbide", "design": {"channel": "4H-SiC", "host": "Ge", "guest": "Ga", "share": 0.5, "nitrogen": 0.1}, "what": "one periodic stack of amorphous Ga₀.₅Ge₀.₅O₁.₅N₀.₁₇ and 4H-SiC(0001), with two interfaces", "formula": "Ga21C120Ge21H24N9O72Si120", "method": "Quenched from the melt with the learned potential PET-MAD, and partly relaxed in r²SCAN with the channel's inner planes held. The barriers use this stack's line-up, HSE06 edges for the channel, and dielectric-dependent PBE0 edges for the vibrating glass. The channel is two mirrored halves, whose backs are capped with hydrogen and face each other across a gap.", "check_against_measurements": {"summary": "Barriers for holes were compared with 18 photoemission values from three groups, mostly of simple oxides on GaN. A change of insulator within one group's values was 0.63 eV off, against 1.03 eV for predicting no change, but among the metal oxides alone it was hardly better than predicting no change. Barriers for electrons failed the same check (1.6 eV off, no better than no change), and oxynitrides, the interface's own dipole and the other properties are unchecked.", "properties": {"barrier for holes": {"bar": "missed, with an error in a change of 0.63 eV, where 0.5 was allowed and predicting no change gives 1.03", "least_change_taken_as_resolved": "0.65 eV"}}, "failed": {"barrier for electrons": "an error in a change of 1.63 eV, against a bar of 0.50 and 1.60 for predicting no change"}}, "caveats": ["By our own rule, a cell is partly crystallised if its cations' strongest Bragg peak is over half a perfect crystal's. Glassy ones have 0.15 to 0.4 of it, and some lie between.", "The hybrid's gaps of these glasses can miss those of real films by about 2 eV either way. Silica's is 9.9 eV against a measured 8.9 (Afanas'ev and Stesmans, 2000), and MgO's barriers on GaN are 2.3 eV for holes and 0.1 for electrons, against a measured 1.2 and 2.8 (Supardan and colleagues, 2019)."], "caution": "Some of these results are doubtful; see the notes after them.", "quench_ps": 14.1, "partly_crystallised": false, "strongest_bragg_peak_of_the_cations": 0.279, "barriers_ev": {"electrons": -0.121, "holes": 1.917}, "r2scan_gap_at_one_k_point_ev": 2.211, "largest_force_left_ev_angstrom": 0.286, "structure_from_learned_potential": {"lattice_angstrom": [[9.228, 5.328, 0.0], [-9.228, 5.328, 0.0], [0.0, 0.0, 45.267]], "sites_fractional": [["Si", 0.9989, 0.501, 0.6039], ["Si", 0.1627, 0.8373, 0.6024], ["Si", 0.9955, 0.0025, 0.6054], ["Si", 0.1619, 0.3345, 0.6051], ["Si", 0.3313, 0.6707, 0.6087], ["Si", 0.3255, 0.1693, 0.6058], ["Si", 0.4987, 0.5045, 0.6059], ["Si", 0.6697, 0.8356, 0.6067], ["Si", 0.4933, 0.0055, 0.6051], ["Si", 0.6661, 0.3435, 0.6085], ["Si", 0.8405, 0.6749, 0.605], ["Si", 0.8256, 0.1657, 0.6048], ["C", 0.1666, 0.669, 0.5917], ["C", 0.3295, 0.0047, 0.5906], ["C", 0.1623, 0.1688, 0.5909], ["C", 0.3313, 0.5045, 0.5929], ["C", 0.4995, 0.8368, 0.5939], ["C", 0.4978, 0.3359, 0.5933], ["C", 0.6681, 0.6687, 0.5921], ["C", 0.8299, 0.0016, 0.5911], ["C", 0.6616, 0.1734, 0.5924], ["C", 0.8323, 0.5032, 0.5919], ["C", 0.9986, 0.8391, 0.5897], ["C", 0.9957, 0.3331, 0.5912], ["Si", 0.1672, 0.6667, 0.5499], ["Si", 0.3329, 0.0014, 0.5494], ["Si", 0.1657, 0.1666, 0.5497], ["Si", 0.3331, 0.5013, 0.5505], ["Si", 0.4999, 0.8336, 0.5509], ["Si", 0.5001, 0.3335, 0.5506], ["Si", 0.6671, 0.6671, 0.5502], ["Si", 0.8326, 0.0, 0.5498], ["Si", 0.6656, 0.1685, 0.5503], ["Si", 0.8325, 0.5, 0.55], ["Si", 0.9994, 0.8344, 0.549], ["Si", 0.9992, 0.3329, 0.5497], ["C", 0.1667, 0.5, 0.536], ["C", 0.3333, 0.8333, 0.536], ["C", 0.1667, 1.0, 0.536], ["C", 0.3333, 0.3333, 0.536], ["C", 0.5, 0.6667, 0.536], ["C", 0.5, 0.1667, 0.536], ["C", 0.6667, 0.5, 0.536], ["C", 0.8333, 0.8333, 0.536], ["C", 0.6667, 1.0, 0.536], ["C", 0.8333, 0.3333, 0.536], ["C", 0.0, 0.6667, 0.536], ["C", 0.0, 0.1667, 0.536], ["Si", 0.1667, 0.5, 0.4941], ["Si", 0.3333, 0.8333, 0.4941], ["Si", 0.1667, 1.0, 0.4941], ["Si", 0.3333, 0.3333, 0.4941], ["Si", 0.5, 0.6667, 0.4941], ["Si", 0.5, 0.1667, 0.4941], ["Si", 0.6667, 0.5, 0.4941], ["Si", 0.8333, 0.8333, 0.4941], ["Si", 0.6667, 1.0, 0.4941], ["Si", 0.8333, 0.3333, 0.4941], ["Si", 0.0, 0.6667, 0.4941], ["Si", 0.0, 0.1667, 0.4941], ["C", 0.1667, 0.6667, 0.4802], ["C", 0.3333, 0.0, 0.4802], ["C", 0.1667, 0.1667, 0.4802], ["C", 0.3333, 0.5, 0.4802], ["C", 0.5, 0.8333, 0.4802], ["C", 0.5, 0.3333, 0.4802], ["C", 0.6667, 0.6667, 0.4802], ["C", 0.8333, 0.0, 0.4802], ["C", 0.6667, 0.1667, 0.4802], ["C", 0.8333, 0.5, 0.4802], ["C", 0.0, 0.8333, 0.4802], ["C", 0.0, 0.3333, 0.4802], ["Si", 0.1667, 0.6667, 0.4385], ["Si", 0.3333, 0.0, 0.4385], ["Si", 0.1667, 0.1667, 0.4385], ["Si", 0.3333, 0.5, 0.4385], ["Si", 0.5, 0.8333, 0.4385], ["Si", 0.5, 0.3333, 0.4385], ["Si", 0.6667, 0.6667, 0.4385], ["Si", 0.8333, 0.0, 0.4385], ["Si", 0.6667, 0.1667, 0.4385], ["Si", 0.8333, 0.5, 0.4385], ["Si", 0.0, 0.8333, 0.4385], ["Si", 0.0, 0.3333, 0.4385], ["C", 1.0, 0.5, 0.4247], ["C", 0.1667, 0.8333, 0.4247], ["C", 0.0, 0.0, 0.4247], ["C", 0.1667, 0.3333, 0.4247], ["C", 0.3333, 0.6667, 0.4247], ["C", 0.3333, 0.1667, 0.4247], ["C", 0.5, 0.5, 0.4247], ["C", 0.6667, 0.8333, 0.4247], ["C", 0.5, 1.0, 0.4247], ["C", 0.6667, 0.3333, 0.4247], ["C", 0.8333, 0.6667, 0.4247], ["C", 0.8333, 0.1667, 0.4247], ["Si", 1.0, 0.5, 0.3829], ["Si", 0.1667, 0.8333, 0.3829], ["Si", 0.0, 0.0, 0.3829], ["Si", 0.1667, 0.3333, 0.3829], ["Si", 0.3333, 0.6667, 0.3829], ["Si", 0.3333, 0.1667, 0.3829], ["Si", 0.5, 0.5, 0.3829], ["Si", 0.6667, 0.8333, 0.3829], ["Si", 0.5, 1.0, 0.3829], ["Si", 0.6667, 0.3333, 0.3829], ["Si", 0.8333, 0.6667, 0.3829], ["Si", 0.8333, 0.1667, 0.3829], ["C", 0.1667, 0.6667, 0.369], ["C", 0.3333, 0.0, 0.369], ["C", 0.1667, 0.1667, 0.369], ["C", 0.3333, 0.5, 0.369], ["C", 0.5, 0.8333, 0.369], ["C", 0.5, 0.3333, 0.369], ["C", 0.6667, 0.6667, 0.369], ["C", 0.8333, 0.0, 0.369], ["C", 0.6667, 0.1667, 0.369], ["C", 0.8333, 0.5, 0.369], ["C", 0.0, 0.8333, 0.369], ["C", 0.0, 0.3333, 0.369], ["H", 0.1667, 0.6667, 0.3453], ["H", 0.3333, 0.0, 0.3453], ["H", 0.1667, 0.1667, 0.3453], ["H", 0.3333, 0.5, 0.3453], ["H", 0.5, 0.8333, 0.3453], ["H", 0.5, 0.3333, 0.3453], ["H", 0.6667, 0.6667, 0.3453], ["H", 0.8333, 0.0, 0.3453], ["H", 0.6667, 0.1667, 0.3453], ["H", 0.8333, 0.5, 0.3453], ["H", 0.0, 0.8333, 0.3453], ["H", 0.0, 0.3333, 0.3453], ["Si", 0.0033, 0.5039, 0.0005], ["Si", 0.1699, 0.8422, 0.9981], ["Si", 0.9956, 0.9977, 0.001], ["Si", 0.1682, 0.3364, 0.0008], ["Si", 0.3376, 0.6706, 0.9999], ["Si", 0.3342, 0.171, 0.9988], ["Si", 0.4987, 0.4974, 0.9994], ["Si", 0.6692, 0.8333, 0.0017], ["Si", 0.5044, 0.0021, 0.0004], ["Si", 0.6677, 0.3353, 0.9985], ["Si", 0.8339, 0.669, 0.001], ["Si", 0.8393, 0.1731, 0.9996], ["C", 0.1702, 0.6732, 0.0125], ["C", 0.3374, 0.0053, 0.013], ["C", 0.1654, 0.167, 0.0133], ["C", 0.3339, 0.502, 0.0138], ["C", 0.503, 0.835, 0.0146], ["C", 0.501, 0.3329, 0.0136], ["C", 0.6656, 0.6657, 0.0143], ["C", 0.8331, 0.0029, 0.014], ["C", 0.6707, 0.1703, 0.0131], ["C", 0.8344, 0.5015, 0.0133], ["C", 0.0014, 0.8351, 0.0145], ["C", 0.0032, 0.3371, 0.0147], ["Si", 0.1674, 0.6683, 0.055], ["Si", 0.334, 0.0012, 0.055], ["Si", 0.1666, 0.1667, 0.0555], ["Si", 0.3333, 0.5004, 0.0555], ["Si", 0.5004, 0.8334, 0.056], ["Si", 0.5002, 0.3328, 0.0552], ["Si", 0.666, 0.6661, 0.0558], ["Si", 0.8332, 0.0007, 0.0559], ["Si", 0.6673, 0.1676, 0.0552], ["Si", 0.8331, 0.5, 0.0553], ["Si", 0.0007, 0.8336, 0.0557], ["Si", 0.0006, 0.3339, 0.056], ["C", 0.1667, 0.5, 0.0694], ["C", 0.3333, 0.8333, 0.0694], ["C", 0.1667, 1.0, 0.0694], ["C", 0.3333, 0.3333, 0.0694], ["C", 0.5, 0.6667, 0.0694], ["C", 0.5, 0.1667, 0.0694], ["C", 0.6667, 0.5, 0.0694], ["C", 0.8333, 0.8333, 0.0694], ["C", 0.6667, 1.0, 0.0694], ["C", 0.8333, 0.3333, 0.0694], ["C", 0.0, 0.6667, 0.0694], ["C", 0.0, 0.1667, 0.0694], ["Si", 0.1667, 0.5, 0.1112], ["Si", 0.3333, 0.8333, 0.1112], ["Si", 0.1667, 1.0, 0.1112], ["Si", 0.3333, 0.3333, 0.1112], ["Si", 0.5, 0.6667, 0.1112], ["Si", 0.5, 0.1667, 0.1112], ["Si", 0.6667, 0.5, 0.1112], ["Si", 0.8333, 0.8333, 0.1112], ["Si", 0.6667, 1.0, 0.1112], ["Si", 0.8333, 0.3333, 0.1112], ["Si", 0.0, 0.6667, 0.1112], ["Si", 0.0, 0.1667, 0.1112], ["C", 0.1667, 0.6667, 0.1252], ["C", 0.3333, 0.0, 0.1252], ["C", 0.1667, 0.1667, 0.1252], ["C", 0.3333, 0.5, 0.1252], ["C", 0.5, 0.8333, 0.1252], ["C", 0.5, 0.3333, 0.1252], ["C", 0.6667, 0.6667, 0.1252], ["C", 0.8333, 0.0, 0.1252], ["C", 0.6667, 0.1667, 0.1252], ["C", 0.8333, 0.5, 0.1252], ["C", 0.0, 0.8333, 0.1252], ["C", 0.0, 0.3333, 0.1252], ["Si", 0.1667, 0.6667, 0.1669], ["Si", 0.3333, 0.0, 0.1669], ["Si", 0.1667, 0.1667, 0.1669], ["Si", 0.3333, 0.5, 0.1669], ["Si", 0.5, 0.8333, 0.1669], ["Si", 0.5, 0.3333, 0.1669], ["Si", 0.6667, 0.6667, 0.1669], ["Si", 0.8333, 0.0, 0.1669], ["Si", 0.6667, 0.1667, 0.1669], ["Si", 0.8333, 0.5, 0.1669], ["Si", 0.0, 0.8333, 0.1669], ["Si", 0.0, 0.3333, 0.1669], ["C", 1.0, 0.5, 0.1807], ["C", 0.1667, 0.8333, 0.1807], ["C", 0.0, 0.0, 0.1807], ["C", 0.1667, 0.3333, 0.1807], ["C", 0.3333, 0.6667, 0.1807], ["C", 0.3333, 0.1667, 0.1807], ["C", 0.5, 0.5, 0.1807], ["C", 0.6667, 0.8333, 0.1807], ["C", 0.5, 1.0, 0.1807], ["C", 0.6667, 0.3333, 0.1807], ["C", 0.8333, 0.6667, 0.1807], ["C", 0.8333, 0.1667, 0.1807], ["Si", 1.0, 0.5, 0.2225], ["Si", 0.1667, 0.8333, 0.2225], ["Si", 0.0, 0.0, 0.2225], ["Si", 0.1667, 0.3333, 0.2225], ["Si", 0.3333, 0.6667, 0.2225], ["Si", 0.3333, 0.1667, 0.2225], ["Si", 0.5, 0.5, 0.2225], ["Si", 0.6667, 0.8333, 0.2225], ["Si", 0.5, 1.0, 0.2225], ["Si", 0.6667, 0.3333, 0.2225], ["Si", 0.8333, 0.6667, 0.2225], ["Si", 0.8333, 0.1667, 0.2225], ["C", 0.1667, 0.6667, 0.2364], ["C", 0.3333, 0.0, 0.2364], ["C", 0.1667, 0.1667, 0.2364], ["C", 0.3333, 0.5, 0.2364], ["C", 0.5, 0.8333, 0.2364], ["C", 0.5, 0.3333, 0.2364], ["C", 0.6667, 0.6667, 0.2364], ["C", 0.8333, 0.0, 0.2364], ["C", 0.6667, 0.1667, 0.2364], ["C", 0.8333, 0.5, 0.2364], ["C", 0.0, 0.8333, 0.2364], ["C", 0.0, 0.3333, 0.2364], ["H", 0.1667, 0.6667, 0.2601], ["H", 0.3333, 0.0, 0.2601], ["H", 0.1667, 0.1667, 0.2601], ["H", 0.3333, 0.5, 0.2601], ["H", 0.5, 0.8333, 0.2601], ["H", 0.5, 0.3333, 0.2601], ["H", 0.6667, 0.6667, 0.2601], ["H", 0.8333, 0.0, 0.2601], ["H", 0.6667, 0.1667, 0.2601], ["H", 0.8333, 0.5, 0.2601], ["H", 0.0, 0.8333, 0.2601], ["H", 0.0, 0.3333, 0.2601], ["O", 0.022, 0.9532, 0.8635], ["O", 0.0023, 0.5016, 0.6403], ["Ge", 0.5719, 0.7138, 0.7769], ["O", 0.7052, 0.7611, 0.8074], ["N", 0.1613, 0.5299, 0.7015], ["Ge", 0.0405, 0.7522, 0.6668], ["Ga", 0.566, 0.4284, 0.7615], ["O", 0.9891, 0.8625, 0.9186], ["O", 0.5614, 0.0519, 0.6929], ["O", 0.145, 0.0135, 0.7406], ["Ge", 0.0103, 0.3486, 0.9466], ["N", 0.1538, 0.2226, 0.6977], ["O", 0.7192, 0.6465, 0.8603], ["O", 0.3885, 0.9649, 0.7462], ["Ge", 0.9795, 0.9501, 0.7586], ["Ge", 0.2514, 0.5957, 0.798], ["Ga", 0.0732, 0.0354, 0.8246], ["Ga", 0.737, 0.0856, 0.6759], ["O", 0.8648, 0.1918, 0.9634], ["O", 0.3056, 0.1709, 0.6421], ["O", 0.1527, 0.3213, 0.6411], ["O", 0.3879, 0.4941, 0.9113], ["O", 0.0448, 0.3897, 0.9101], ["O", 0.1817, 0.1538, 0.9147], ["O", 0.8389, 0.7825, 0.7478], ["O", 0.6423, 0.9686, 0.8587], ["Ga", 0.0051, 0.2806, 0.8317], ["O", 0.9285, 0.5803, 0.6874], ["Ge", 0.5102, 0.8366, 0.9478], ["O", 0.6964, 0.1297, 0.7427], ["O", 0.9373, 0.3956, 0.8522], ["O", 0.3601, 0.8229, 0.8521], ["Ge", 0.8561, 0.4178, 0.6652], ["O", 0.8661, 0.2869, 0.6887], ["Ga", 0.5341, 0.9345, 0.7287], ["N", 0.9921, 0.0058, 0.6436], ["O", 0.5456, 0.8656, 0.9117], ["O", 0.4766, 0.016, 0.6408], ["O", 0.3283, 0.6731, 0.645], ["Ge", 0.4973, 0.994, 0.8356], ["O", 0.6769, 0.3868, 0.8409], ["Ga", 0.7648, 0.325, 0.7473], ["O", 0.36, 0.6861, 0.9636], ["Ge", 0.0426, 0.1064, 0.8873], ["Ga", 0.5199, 0.279, 0.8662], ["Ga", 0.7631, 0.0676, 0.7735], ["N", 0.1383, 0.6682, 0.8101], ["O", 0.8762, 0.2954, 0.8013], ["O", 0.7265, 0.7107, 0.9104], ["O", 0.4963, 0.1035, 0.8649], ["Ge", 0.1769, 0.7409, 0.8466], ["O", 0.2466, 0.1799, 0.8135], ["O", 0.4853, 0.479, 0.9644], ["Ge", 0.6889, 0.5689, 0.8243], ["Ge", 0.6953, 0.3436, 0.9245], ["O", 0.5534, 0.3538, 0.9057], ["O", 0.9743, 0.8409, 0.6905], ["O", 0.3907, 0.2538, 0.7501], ["O", 0.463, 0.771, 0.7045], ["Ga", 0.1489, 0.0055, 0.9423], ["O", 0.8737, 0.0459, 0.9034], ["N", 0.0455, 0.6883, 0.8743], ["O", 0.2008, 0.4286, 0.8174], ["O", 0.6259, 0.8751, 0.7571], ["Ga", 0.6961, 0.0365, 0.897], ["Ge", 0.3056, 0.685, 0.6839], ["Ga", 0.3359, 0.3639, 0.8263], ["Ge", 0.3911, 0.9983, 0.6747], ["O", 0.1084, 0.2467, 0.8616], ["O", 0.4761, 0.3799, 0.697], ["N", 0.6802, 0.3771, 0.6488], ["O", 0.1647, 0.8473, 0.6382], ["O", 0.8073, 0.1651, 0.64], ["O", 0.1742, 0.8681, 0.9628], ["Ge", 0.5972, 0.482, 0.6694], ["Ge", 0.1031, 0.5645, 0.7369], ["O", 0.9769, 0.9806, 0.9644], ["O", 0.7095, 0.6523, 0.6872], ["O", 0.9177, 0.0729, 0.8234], ["O", 0.8265, 0.6738, 0.9653], ["O", 0.4429, 0.3977, 0.8602], ["O", 0.8039, 0.976, 0.6925], ["Ga", 0.9771, 0.4937, 0.8891], ["O", 0.6723, 0.8326, 0.964], ["N", 0.8391, 0.5699, 0.8041], ["O", 0.9613, 0.3812, 0.7413], ["O", 0.3895, 0.0181, 0.8086], ["Ga", 0.0553, 0.3297, 0.7036], ["O", 0.438, 0.6942, 0.8032], ["Ge", 0.8336, 0.8629, 0.6679], ["O", 0.5209, 0.4688, 0.8045], ["Ga", 0.7284, 0.9254, 0.8287], ["O", 0.4988, 0.5087, 0.6418], ["O", 0.3156, 0.0822, 0.6962], ["O", 0.9386, 0.0862, 0.764], ["Ga", 0.2047, 0.8865, 0.7281], ["O", 0.3138, 0.176, 0.9622], ["O", 0.5416, 0.5812, 0.7519], ["Ga", 0.4373, 0.1158, 0.7739], ["Ge", 0.8335, 0.4112, 0.8214], ["O", 0.665, 0.3316, 0.9627], ["O", 0.6366, 0.0071, 0.8065], ["O", 0.7296, 0.4709, 0.7347], ["Ga", 0.0119, 0.711, 0.7862], ["O", 0.1645, 0.3405, 0.9631], ["O", 0.8722, 0.6982, 0.6408], ["O", 0.8422, 0.5047, 0.912], ["O", 0.0078, 0.494, 0.9645], ["Ga", 0.8424, 0.6612, 0.719], ["Ge", 0.8311, 0.8059, 0.9416], ["Ga", 0.3362, 0.3528, 0.9384], ["O", 0.2385, 0.5704, 0.7602], ["Ga", 0.909, 0.7552, 0.8828], ["O", 0.5153, 0.9894, 0.9644], ["Ga", 0.5577, 0.5431, 0.8938], ["Ge", 0.1463, 0.1679, 0.6588], ["N", 0.054, 0.7026, 0.7447], ["Ge", 0.32, 0.2347, 0.7135], ["O", 0.6179, 0.2884, 0.7767], ["O", 0.0252, 0.8947, 0.7945], ["O", 0.7189, 0.2061, 0.9109], ["O", 0.6869, 0.8334, 0.6425], ["N", 0.2353, 0.8179, 0.6883]]}, "structure_after_r2scan": {"lattice_angstrom": [[9.228, 5.328, 0.0], [-9.228, 5.328, 0.0], [0.0, 0.0, 45.267]], "sites_fractional": [["Si", 0.0005, 0.4997, 0.6038], ["Si", 0.1616, 0.8319, 0.6031], ["Si", 0.9981, 0.0003, 0.6048], ["Si", 0.1628, 0.3314, 0.6054], ["Si", 0.3333, 0.6672, 0.6076], ["Si", 0.3282, 0.1676, 0.6053], ["Si", 0.5002, 0.5019, 0.6061], ["Si", 0.6677, 0.8369, 0.6055], ["Si", 0.494, 0.0025, 0.6042], ["Si", 0.6691, 0.3404, 0.6084], ["Si", 0.8354, 0.6745, 0.6045], ["Si", 0.8293, 0.166, 0.6043], ["C", 0.1679, 0.6667, 0.5916], ["C", 0.3286, 0.0011, 0.591], ["C", 0.1642, 0.1675, 0.5907], ["C", 0.3321, 0.5007, 0.593], ["C", 0.4984, 0.835, 0.5927], ["C", 0.5003, 0.3343, 0.5931], ["C", 0.665, 0.6686, 0.5916], ["C", 0.8321, 0.0012, 0.5908], ["C", 0.6635, 0.1707, 0.5921], ["C", 0.8335, 0.5036, 0.5922], ["C", 0.9992, 0.8359, 0.5898], ["C", 0.9978, 0.3324, 0.591], ["Si", 0.1673, 0.6664, 0.5498], ["Si", 0.3323, 0.0005, 0.5495], ["Si", 0.1659, 0.1665, 0.5496], ["Si", 0.3331, 0.5002, 0.5505], ["Si", 0.4996, 0.8332, 0.5503], ["Si", 0.5006, 0.3333, 0.5505], ["Si", 0.6663, 0.6671, 0.5499], ["Si", 0.8332, 0.0001, 0.5496], ["Si", 0.666, 0.1681, 0.5501], ["Si", 0.8328, 0.5002, 0.5501], ["Si", 0.9997, 0.8339, 0.549], ["Si", 0.9997, 0.3327, 0.5496], ["C", 0.1667, 0.5, 0.536], ["C", 0.3333, 0.8333, 0.536], ["C", 0.1667, 1.0, 0.536], ["C", 0.3333, 0.3333, 0.536], ["C", 0.5, 0.6667, 0.536], ["C", 0.5, 0.1667, 0.536], ["C", 0.6667, 0.5, 0.536], ["C", 0.8333, 0.8333, 0.536], ["C", 0.6667, 1.0, 0.536], ["C", 0.8333, 0.3333, 0.536], ["C", 0.0, 0.6667, 0.536], ["C", 0.0, 0.1667, 0.536], ["Si", 0.1667, 0.5, 0.4941], ["Si", 0.3333, 0.8333, 0.4941], ["Si", 0.1667, 1.0, 0.4941], ["Si", 0.3333, 0.3333, 0.4941], ["Si", 0.5, 0.6667, 0.4941], ["Si", 0.5, 0.1667, 0.4941], ["Si", 0.6667, 0.5, 0.4941], ["Si", 0.8333, 0.8333, 0.4941], ["Si", 0.6667, 1.0, 0.4941], ["Si", 0.8333, 0.3333, 0.4941], ["Si", 0.0, 0.6667, 0.4941], ["Si", 0.0, 0.1667, 0.4941], ["C", 0.1667, 0.6667, 0.4802], ["C", 0.3333, 0.0, 0.4802], ["C", 0.1667, 0.1667, 0.4802], ["C", 0.3333, 0.5, 0.4802], ["C", 0.5, 0.8333, 0.4802], ["C", 0.5, 0.3333, 0.4802], ["C", 0.6667, 0.6667, 0.4802], ["C", 0.8333, 0.0, 0.4802], ["C", 0.6667, 0.1667, 0.4802], ["C", 0.8333, 0.5, 0.4802], ["C", 0.0, 0.8333, 0.4802], ["C", 0.0, 0.3333, 0.4802], ["Si", 0.1667, 0.6667, 0.4385], ["Si", 0.3333, 0.0, 0.4385], ["Si", 0.1667, 0.1667, 0.4385], ["Si", 0.3333, 0.5, 0.4385], ["Si", 0.5, 0.8333, 0.4385], ["Si", 0.5, 0.3333, 0.4385], ["Si", 0.6667, 0.6667, 0.4385], ["Si", 0.8333, 0.0, 0.4385], ["Si", 0.6667, 0.1667, 0.4385], ["Si", 0.8333, 0.5, 0.4385], ["Si", 0.0, 0.8333, 0.4385], ["Si", 0.0, 0.3333, 0.4385], ["C", 1.0, 0.5, 0.4247], ["C", 0.1667, 0.8333, 0.4247], ["C", 0.0, 0.0, 0.4247], ["C", 0.1667, 0.3333, 0.4247], ["C", 0.3333, 0.6667, 0.4247], ["C", 0.3333, 0.1667, 0.4247], ["C", 0.5, 0.5, 0.4247], ["C", 0.6667, 0.8333, 0.4247], ["C", 0.5, 1.0, 0.4247], ["C", 0.6667, 0.3333, 0.4247], ["C", 0.8333, 0.6667, 0.4247], ["C", 0.8333, 0.1667, 0.4247], ["Si", 1.0, 0.5, 0.3829], ["Si", 0.1667, 0.8333, 0.3829], ["Si", 0.0, 0.0, 0.3829], ["Si", 0.1667, 0.3333, 0.3829], ["Si", 0.3333, 0.6667, 0.3829], ["Si", 0.3333, 0.1667, 0.3829], ["Si", 0.5, 0.5, 0.3829], ["Si", 0.6667, 0.8333, 0.3829], ["Si", 0.5, 1.0, 0.3829], ["Si", 0.6667, 0.3333, 0.3829], ["Si", 0.8333, 0.6667, 0.3829], ["Si", 0.8333, 0.1667, 0.3829], ["C", 0.1667, 0.6667, 0.369], ["C", 0.3333, 0.0, 0.369], ["C", 0.1667, 0.1667, 0.369], ["C", 0.3333, 0.5, 0.369], ["C", 0.5, 0.8333, 0.369], ["C", 0.5, 0.3333, 0.369], ["C", 0.6667, 0.6667, 0.369], ["C", 0.8333, 0.0, 0.369], ["C", 0.6667, 0.1667, 0.369], ["C", 0.8333, 0.5, 0.369], ["C", 0.0, 0.8333, 0.369], ["C", 0.0, 0.3333, 0.369], ["H", 0.1667, 0.6667, 0.3453], ["H", 0.3333, 0.0, 0.3453], ["H", 0.1667, 0.1667, 0.3453], ["H", 0.3333, 0.5, 0.3453], ["H", 0.5, 0.8333, 0.3453], ["H", 0.5, 0.3333, 0.3453], ["H", 0.6667, 0.6667, 0.3453], ["H", 0.8333, 0.0, 0.3453], ["H", 0.6667, 0.1667, 0.3453], ["H", 0.8333, 0.5, 0.3453], ["H", 0.0, 0.8333, 0.3453], ["H", 0.0, 0.3333, 0.3453], ["Si", 0.0027, 0.4993, 0.0006], ["Si", 0.1669, 0.8345, 0.9983], ["Si", 0.9968, 0.9954, 0.0008], ["Si", 0.1663, 0.3309, 0.0025], ["Si", 0.3368, 0.6666, 0.9996], ["Si", 0.3322, 0.1641, 0.0001], ["Si", 0.4969, 0.4923, 0.9992], ["Si", 0.6702, 0.8286, 0.001], ["Si", 0.5036, 0.9977, 0.0002], ["Si", 0.6669, 0.3298, 0.9987], ["Si", 0.8322, 0.6636, 0.0009], ["Si", 0.8374, 0.1677, 0.0003], ["C", 0.1694, 0.6682, 0.0126], ["C", 0.3357, 0.9987, 0.013], ["C", 0.1654, 0.1636, 0.0145], ["C", 0.3334, 0.4989, 0.0139], ["C", 0.5034, 0.831, 0.0141], ["C", 0.501, 0.3292, 0.0136], ["C", 0.6646, 0.6615, 0.014], ["C", 0.8322, 0.9984, 0.0138], ["C", 0.669, 0.1657, 0.0133], ["C", 0.8338, 0.4972, 0.0131], ["C", 0.9998, 0.8303, 0.0142], ["C", 0.0013, 0.3328, 0.0152], ["Si", 0.1672, 0.6673, 0.055], ["Si", 0.3338, 0.9999, 0.0551], ["Si", 0.1663, 0.1658, 0.0559], ["Si", 0.3335, 0.5002, 0.0556], ["Si", 0.5007, 0.8328, 0.0557], ["Si", 0.5003, 0.3324, 0.0553], ["Si", 0.6658, 0.6655, 0.0556], ["Si", 0.8328, 0.9997, 0.0557], ["Si", 0.6669, 0.1667, 0.0553], ["Si", 0.8331, 0.4993, 0.0553], ["Si", 0.0002, 0.8326, 0.0556], ["Si", 0.0001, 0.3332, 0.0562], ["C", 0.1667, 0.5, 0.0694], ["C", 0.3333, 0.8333, 0.0694], ["C", 0.1667, 1.0, 0.0694], ["C", 0.3333, 0.3333, 0.0694], ["C", 0.5, 0.6667, 0.0694], ["C", 0.5, 0.1667, 0.0694], ["C", 0.6667, 0.5, 0.0694], ["C", 0.8333, 0.8333, 0.0694], ["C", 0.6667, 1.0, 0.0694], ["C", 0.8333, 0.3333, 0.0694], ["C", 0.0, 0.6667, 0.0694], ["C", 0.0, 0.1667, 0.0694], ["Si", 0.1667, 0.5, 0.1112], ["Si", 0.3333, 0.8333, 0.1112], ["Si", 0.1667, 1.0, 0.1112], ["Si", 0.3333, 0.3333, 0.1112], ["Si", 0.5, 0.6667, 0.1112], ["Si", 0.5, 0.1667, 0.1112], ["Si", 0.6667, 0.5, 0.1112], ["Si", 0.8333, 0.8333, 0.1112], ["Si", 0.6667, 1.0, 0.1112], ["Si", 0.8333, 0.3333, 0.1112], ["Si", 0.0, 0.6667, 0.1112], ["Si", 0.0, 0.1667, 0.1112], ["C", 0.1667, 0.6667, 0.1252], ["C", 0.3333, 0.0, 0.1252], ["C", 0.1667, 0.1667, 0.1252], ["C", 0.3333, 0.5, 0.1252], ["C", 0.5, 0.8333, 0.1252], ["C", 0.5, 0.3333, 0.1252], ["C", 0.6667, 0.6667, 0.1252], ["C", 0.8333, 0.0, 0.1252], ["C", 0.6667, 0.1667, 0.1252], ["C", 0.8333, 0.5, 0.1252], ["C", 0.0, 0.8333, 0.1252], ["C", 0.0, 0.3333, 0.1252], ["Si", 0.1667, 0.6667, 0.1669], ["Si", 0.3333, 0.0, 0.1669], ["Si", 0.1667, 0.1667, 0.1669], ["Si", 0.3333, 0.5, 0.1669], ["Si", 0.5, 0.8333, 0.1669], ["Si", 0.5, 0.3333, 0.1669], ["Si", 0.6667, 0.6667, 0.1669], ["Si", 0.8333, 0.0, 0.1669], ["Si", 0.6667, 0.1667, 0.1669], ["Si", 0.8333, 0.5, 0.1669], ["Si", 0.0, 0.8333, 0.1669], ["Si", 0.0, 0.3333, 0.1669], ["C", 1.0, 0.5, 0.1807], ["C", 0.1667, 0.8333, 0.1807], ["C", 0.0, 0.0, 0.1807], ["C", 0.1667, 0.3333, 0.1807], ["C", 0.3333, 0.6667, 0.1807], ["C", 0.3333, 0.1667, 0.1807], ["C", 0.5, 0.5, 0.1807], ["C", 0.6667, 0.8333, 0.1807], ["C", 0.5, 1.0, 0.1807], ["C", 0.6667, 0.3333, 0.1807], ["C", 0.8333, 0.6667, 0.1807], ["C", 0.8333, 0.1667, 0.1807], ["Si", 1.0, 0.5, 0.2225], ["Si", 0.1667, 0.8333, 0.2225], ["Si", 0.0, 0.0, 0.2225], ["Si", 0.1667, 0.3333, 0.2225], ["Si", 0.3333, 0.6667, 0.2225], ["Si", 0.3333, 0.1667, 0.2225], ["Si", 0.5, 0.5, 0.2225], ["Si", 0.6667, 0.8333, 0.2225], ["Si", 0.5, 1.0, 0.2225], ["Si", 0.6667, 0.3333, 0.2225], ["Si", 0.8333, 0.6667, 0.2225], ["Si", 0.8333, 0.1667, 0.2225], ["C", 0.1667, 0.6667, 0.2364], ["C", 0.3333, 0.0, 0.2364], ["C", 0.1667, 0.1667, 0.2364], ["C", 0.3333, 0.5, 0.2364], ["C", 0.5, 0.8333, 0.2364], ["C", 0.5, 0.3333, 0.2364], ["C", 0.6667, 0.6667, 0.2364], ["C", 0.8333, 0.0, 0.2364], ["C", 0.6667, 0.1667, 0.2364], ["C", 0.8333, 0.5, 0.2364], ["C", 0.0, 0.8333, 0.2364], ["C", 0.0, 0.3333, 0.2364], ["H", 0.1667, 0.6667, 0.2601], ["H", 0.3333, 0.0, 0.2601], ["H", 0.1667, 0.1667, 0.2601], ["H", 0.3333, 0.5, 0.2601], ["H", 0.5, 0.8333, 0.2601], ["H", 0.5, 0.3333, 0.2601], ["H", 0.6667, 0.6667, 0.2601], ["H", 0.8333, 0.0, 0.2601], ["H", 0.6667, 0.1667, 0.2601], ["H", 0.8333, 0.5, 0.2601], ["H", 0.0, 0.8333, 0.2601], ["H", 0.0, 0.3333, 0.2601], ["O", 0.0807, 0.958, 0.8641], ["O", 0.008, 0.4955, 0.64], ["Ge", 0.5988, 0.6898, 0.7749], ["O", 0.7424, 0.7435, 0.8017], ["N", 0.1853, 0.5111, 0.7012], ["Ge", 0.0793, 0.7407, 0.6717], ["Ga", 0.5954, 0.404, 0.7608], ["O", 0.9482, 0.8234, 0.9173], ["O", 0.5885, 0.0243, 0.6901], ["O", 0.1754, 0.9896, 0.7393], ["Ge", 0.0098, 0.3385, 0.9479], ["N", 0.1677, 0.2043, 0.6977], ["O", 0.8042, 0.7172, 0.8516], ["O", 0.4301, 0.9521, 0.7432], ["Ge", 0.0123, 0.9241, 0.7585], ["Ge", 0.2861, 0.575, 0.7986], ["Ga", 0.1182, 0.0258, 0.8242], ["Ga", 0.7322, 0.0182, 0.6664], ["O", 0.8615, 0.1849, 0.9641], ["O", 0.3126, 0.1688, 0.6415], ["O", 0.154, 0.3125, 0.6416], ["O", 0.3375, 0.4172, 0.9111], ["O", 0.0479, 0.3726, 0.9115], ["O", 0.1748, 0.1174, 0.9162], ["O", 0.8751, 0.7544, 0.7479], ["O", 0.654, 0.9171, 0.8571], ["Ga", 0.0342, 0.2647, 0.8324], ["O", 0.9441, 0.5685, 0.6871], ["Ge", 0.5097, 0.8332, 0.9474], ["O", 0.7302, 0.1063, 0.742], ["O", 0.9738, 0.3897, 0.8533], ["O", 0.3876, 0.8365, 0.8551], ["Ge", 0.8636, 0.3965, 0.665], ["O", 0.8801, 0.2803, 0.6902], ["Ga", 0.5744, 0.9168, 0.7258], ["N", 0.9994, 0.0001, 0.643], ["O", 0.545, 0.8574, 0.9111], ["O", 0.4835, 0.0092, 0.64], ["O", 0.3374, 0.6671, 0.644], ["Ge", 0.5422, 0.9724, 0.8326], ["O", 0.7354, 0.4179, 0.845], ["Ga", 0.7962, 0.3022, 0.7439], ["O", 0.3591, 0.6823, 0.9631], ["Ge", 0.0619, 0.0975, 0.8862], ["Ga", 0.569, 0.2756, 0.864], ["Ga", 0.7913, 0.0347, 0.7721], ["N", 0.1754, 0.6466, 0.8122], ["O", 0.9108, 0.2833, 0.8036], ["O", 0.6619, 0.6453, 0.9094], ["O", 0.5904, 0.1225, 0.8563], ["Ge", 0.2092, 0.7237, 0.8484], ["O", 0.2972, 0.1666, 0.8149], ["O", 0.4792, 0.4716, 0.9641], ["Ge", 0.7423, 0.5807, 0.8219], ["Ge", 0.6994, 0.3152, 0.9253], ["O", 0.5527, 0.3084, 0.9048], ["O", 0.9949, 0.8254, 0.6899], ["O", 0.4182, 0.2322, 0.7489], ["O", 0.4866, 0.7467, 0.703], ["Ga", 0.1198, 0.9694, 0.9432], ["O", 0.8818, 0.0295, 0.8954], ["N", 0.0743, 0.6759, 0.8756], ["O", 0.2368, 0.4079, 0.8169], ["O", 0.6526, 0.8488, 0.7546], ["Ga", 0.7013, 0.016, 0.8936], ["Ge", 0.328, 0.664, 0.6831], ["Ga", 0.3791, 0.3546, 0.8249], ["Ge", 0.4173, 0.9857, 0.6755], ["O", 0.1404, 0.242, 0.862], ["O", 0.4852, 0.3713, 0.6969], ["N", 0.6899, 0.3696, 0.6487], ["O", 0.159, 0.8299, 0.6391], ["O", 0.8172, 0.1691, 0.6401], ["O", 0.1661, 0.8479, 0.9625], ["Ge", 0.6051, 0.4682, 0.6687], ["Ge", 0.1412, 0.5428, 0.7381], ["O", 0.9806, 0.9805, 0.9652], ["O", 0.7174, 0.6346, 0.6879], ["O", 0.9567, 0.0521, 0.8241], ["O", 0.8169, 0.6537, 0.9649], ["O", 0.4827, 0.3928, 0.8596], ["O", 0.8167, 0.9458, 0.691], ["Ga", 0.9864, 0.479, 0.8902], ["O", 0.6683, 0.8171, 0.9623], ["N", 0.8772, 0.5545, 0.8017], ["O", 0.9946, 0.3596, 0.7421], ["O", 0.4307, 0.986, 0.8049], ["Ga", 0.064, 0.3087, 0.7033], ["O", 0.4737, 0.6757, 0.803], ["Ge", 0.858, 0.8398, 0.6661], ["O", 0.5657, 0.457, 0.8044], ["Ga", 0.7734, 0.8905, 0.8313], ["O", 0.5074, 0.5046, 0.6422], ["O", 0.3472, 0.0769, 0.6941], ["O", 0.9686, 0.0578, 0.7636], ["Ga", 0.2399, 0.863, 0.7302], ["O", 0.3101, 0.1602, 0.9639], ["O", 0.5705, 0.5557, 0.7505], ["Ga", 0.4756, 0.0956, 0.772], ["Ge", 0.8726, 0.4056, 0.8227], ["O", 0.6632, 0.3207, 0.9626], ["O", 0.687, 0.9818, 0.8066], ["O", 0.7527, 0.4447, 0.7323], ["Ga", 0.0561, 0.6946, 0.7869], ["O", 0.1589, 0.3274, 0.965], ["O", 0.8486, 0.6982, 0.6402], ["O", 0.8406, 0.4778, 0.9115], ["O", 0.01, 0.4872, 0.9646], ["Ga", 0.8447, 0.6344, 0.7168], ["Ge", 0.7796, 0.741, 0.9371], ["Ga", 0.3169, 0.3187, 0.944], ["O", 0.2738, 0.5412, 0.761], ["Ga", 0.9594, 0.7653, 0.8783], ["O", 0.5174, 0.9859, 0.9642], ["Ga", 0.5125, 0.4692, 0.8985], ["Ge", 0.155, 0.1597, 0.6584], ["N", 0.104, 0.6847, 0.7471], ["Ge", 0.3373, 0.2171, 0.7131], ["O", 0.6515, 0.2676, 0.7748], ["O", 0.0679, 0.8795, 0.7945], ["O", 0.726, 0.179, 0.9122], ["O", 0.6858, 0.8501, 0.6418], ["N", 0.2637, 0.8039, 0.689]]}, "definitions": "The barrier for holes is the channel's valence edge less the insulator's, and that for electrons is the insulator's conduction edge less the channel's. By our own rule, the glass's valence edge passes over one filled level for every 20 anions, which in oxides usually puts it 0.2 to 0.7 eV under the highest, and with nitrogen can put it further. Its conduction edge passes over up to as many empty levels that are spread over fewer than ten atoms.", "notes_on_the_results": {"known_limit": "Against 12 measured cases on GaN and SiC, ten of this method's conduction edges were within about 0.8 eV, as often high as low. MgO's was about 3 eV too low, and that of an oxide of Al and Ti 1.5 eV too high. So a change in the barrier for electrons between insulators was no better than predicting none. "}, "run_times": ["r²SCAN and HSE06 on the channel's crystal (8 atoms): 8 s on 16 vCPUs (Intel Xeon).", "melt, quench and vibrations of the glass with PET-MAD, 6 runs (117 atoms): 1,190 to 2,198 s each on 4 vCPUs (AMD EPYC, Intel Xeon).", "r²SCAN relaxation of the glass in the DFT code, 6 runs (117 atoms): 355 to 1,028 s each on 16 vCPUs (Intel Xeon).", "levels of the glass in the DFT code, once with HSE06 and twice with dielectric-dependent PBE0, 6 runs (117 atoms): 495 to 1,225 s each on 16 vCPUs (Intel Xeon).", "melt and quench of the insulator on the channel with PET-MAD, 10 runs (291 atoms): 670 to 5,398 s each on 16 vCPUs (AMD EPYC, Intel Xeon).", "r²SCAN relaxation of the stack in the DFT code, 10 runs (387 atoms): 245 to 1,407 s each on 16 vCPUs (Intel Xeon)."]}